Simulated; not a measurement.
{"formula": "AgZn4Ga", "space_group": "F-43m", "property": "electric field gradients and quadrupole couplings", "method": {"name": "r²SCAN", "program": "dft", "known_error": "In our tests on 74 crystals, 83 quadrupole couplings of various elements lay typically 10% from the measured ones, and within 25% four times in five, though small ones can be far off."}, "notes": ["The gradients are for atoms at rest. Vzz is the tensor's principal value of largest size. A coupling is the size of eQVzz/h, for the isotope's tabulated quadrupole moment Q (Stone, IAEA, INDC(NDS)-0833, 2021)."], "values": {"sites": {"Ag": {"Vzz_1e21_V_per_m2": 0.0}, "Zn": {"Vzz_1e21_V_per_m2": -4.02, "asymmetry": 0.0, "Vzz_axis": "along ⟨111⟩", "isotope": "67Zn", "quadrupole_coupling_size_MHz": 11.9, "highest_NQR_line_MHz": 3.56}, "Ga": {"Vzz_1e21_V_per_m2": 0.0}}}, "structure": {"cell": {"a": 7.197}, "sites": [["Ag", "4a", 0, 0, 0], ["Zn", "16e", 0.6254, 0.6254, 0.6254], ["Ga", "4c", 0.25, 0.25, 0.25]], "relaxed_in": "r²SCAN", "starting_structure": "a calculated one from the Alexandria database"}, "ground_state": {"method": "r²SCAN", "program": "dft", "energy_above_hull_meV_per_atom": 97, "magnetic_order": "none"}, "notes_on_the_results": {"notes": ["Among the atoms of Zn, Vzz lies along 4 different directions."]}, "run_times": {"this_property": ["r²SCAN single point with electric field gradients, 2 runs (6 atoms): 16 s (2,000 k-points) and 39 s (16×16×16 k-mesh) on 4 vCPUs (Intel Xeon)."]}}